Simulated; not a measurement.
{"material": "amorphous Ge₄₇Se₂₈Te₂₅", "nominal_atomic_percent": {"Ge": 47.0, "Se": 28.0, "Te": 25.0}, "how_its_cells_were_made": "A learned potential (a NEP) cooled 6 melts of about 100 atoms (starting temperature 1200 K) at 0.7 K/ps, under 0.3 GPa, and another, PET-MAD, annealed them. VASP, in r²SCAN+rVV10 without spin, then relaxed each glass's atoms and volume at 0 K. The melts were cooled under a load, which was chosen to bring six trial glasses near their measured densities. So fast a quench leaves more disorder than a real glass has, and the composition may really crystallise or unmix.", "cell": "Number 4 of 6. One cell's values scatter about the glass's.", "atoms_in_the_cell": {"Ge": 47, "Se": 28, "Te": 25}, "structure": {"method": "A learned potential's quench, last relaxed in r²SCAN+rVV10 by our DFT code.", "cubic_cell_side_angstrom": 14.121, "positions_angstrom": {"Ge": [[9.71, 8.94, 9.68], [8.1, 0.88, 13.85], [10.17, 7.94, 12.34], [4.9, 1.25, 11.18], [1.27, 1.22, 12.56], [9.11, 1.0, 3.18], [0.84, 7.69, 12.47], [13.88, 9.36, 9.19], [6.0, 2.55, 7.36], [7.13, 9.61, 3.21], [10.93, 2.43, 8.94], [0.6, 4.33, 3.93], [3.79, 10.32, 10.16], [4.01, 8.95, 6.32], [3.3, 5.15, 6.87], [12.03, 5.66, 8.46], [0.45, 1.37, 8.75], [12.5, 12.38, 3.99], [8.49, 7.59, 2.45], [10.77, 11.78, 12.46], [8.76, 5.24, 10.12], [11.42, 8.46, 3.97], [14.11, 12.32, 7.43], [6.02, 13.41, 3.8], [1.12, 6.33, 2.17], [7.59, 10.18, 11.15], [4.38, 7.46, 0.57], [0.29, 7.08, 6.28], [4.67, 11.28, 1.15], [3.72, 2.56, 4.27], [8.31, 1.23, 6.31], [7.29, 12.64, 11.49], [4.14, 12.42, 8.65], [2.69, 11.73, 4.81], [11.37, 2.81, 11.5], [10.24, 7.1, 0.66], [12.44, 2.05, 0.61], [2.86, 0.58, 7.83], [12.97, 9.85, 1.13], [7.81, 4.74, 0.25], [2.46, 4.59, 13.84], [5.67, 4.98, 11.48], [13.25, 9.19, 5.52], [7.33, 9.74, 5.76], [6.7, 2.85, 12.73], [6.49, 7.95, 8.84], [11.97, 1.06, 5.54]], "Se": [[12.95, 5.55, 5.19], [6.26, 7.63, 6.29], [7.09, 11.67, 1.99], [12.38, 7.48, 1.92], [9.56, 7.16, 4.57], [6.19, 13.47, 13.48], [8.38, 2.93, 10.96], [10.18, 4.72, 0.72], [1.48, 10.5, 7.63], [6.26, 5.4, 9.14], [3.48, 5.33, 1.78], [0.2, 5.05, 0.13], [13.47, 13.4, 9.43], [3.05, 2.31, 13.79], [6.88, 5.87, 2.25], [9.62, 4.2, 7.94], [10.88, 11.07, 10.06], [1.84, 3.3, 5.89], [8.95, 10.12, 13.22], [12.88, 2.65, 7.41], [13.82, 0.11, 13.91], [9.35, 13.84, 11.75], [11.01, 7.82, 7.92], [6.13, 13.75, 9.6], [8.8, 13.36, 4.77], [2.42, 6.96, 5.17], [3.96, 8.24, 8.87], [4.63, 0.87, 5.93]], "Te": [[10.02, 2.88, 4.77], [1.38, 10.18, 11.23], [7.46, 6.72, 12.56], [0.66, 6.75, 8.83], [1.91, 8.73, 0.59], [11.86, 11.27, 6.48], [3.8, 2.8, 9.19], [4.57, 9.04, 2.98], [1.0, 13.81, 5.58], [10.57, 0.06, 1.24], [3.26, 6.04, 11.79], [2.86, 13.61, 11.48], [8.46, 10.69, 7.93], [6.73, 1.61, 2.29], [5.2, 9.7, 12.27], [12.58, 9.13, 12.55], [13.51, 2.03, 3.26], [5.45, 11.61, 6.26], [5.46, 4.38, 5.35], [10.68, 10.66, 2.69], [0.44, 10.38, 3.56], [10.0, 0.16, 8.03], [0.13, 2.96, 10.95], [11.57, 5.52, 11.2], [3.38, 13.23, 2.66]]}}, "density": {"method": "The volume that VASP's r²SCAN+rVV10 gave after the learned potential's quench.", "known_error": "It was about 4% under the measured density in 32 chalcogenide glasses and films.", "g_per_cm3": 5.2}, "thermal_conductivity": {"method": "Calculated by the harmonic theory of Allen and Feldman, in r²SCAN+rVV10 without spin, by our plane-wave PAW DFT code. That relaxed the cell's atoms again at its volume, to 0.003 eV/Å, and found its force constants by perturbation theory, at 300 eV and Γ. They were interpolated to 4×4×4 wavevectors. The long-ranged forces of the Born charges are left out in this cell, where the filled and empty levels at that k-point, which may be a defect's, lie within 0.5 eV, and the levels there are smeared by 0.05 eV. A mode's diffusivity sums its couplings to the others by the heat flux, and we gave that sum's delta function a Gaussian's standard deviation of 0.37 meV, which is four spacings of the lower half of the modes. The modes have Bose–Einstein statistics, and the structure is frozen at every temperature. Anharmonicity, the long free paths of sound waves, any electrons' heat and a film's interfaces are left out.", "known_error": "It usually reads low, and it failed its check on changes. For about 35 chalcogenide glasses and films at room temperature, it gave a median of about 0.75 of the measured value, and 0.6 to 1.15 for eight in ten. Most bulk selenides read about 0.7, as did Ge₂Sb₂Te₅, the best-measured film, while one laboratory's films and two Te-rich glasses mostly read high. It followed the changes among bulk Ge–Ga–Se glasses, but among like tellurides it did worse than assuming none. Other temperatures are unchecked, and many such glasses soften or crystallise below 600 K.", "at_300_k_w_per_m_k": 0.182, "along_x_y_and_z_at_300_k_w_per_m_k": [0.198, 0.176, 0.173], "by_temperature_w_per_m_k": {"100 K": 0.166, "150 K": 0.176, "200 K": 0.179, "250 K": 0.181, "300 K": 0.182, "400 K": 0.184, "500 K": 0.184, "600 K": 0.184}}, "run_times": ["r²SCAN+rVV10 relaxation, perturbation theory and Allen–Feldman sums in our DFT code (100 atoms): 1,057 s on 16 vCPUs (AMD EPYC)."]}